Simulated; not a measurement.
{"formula": "Sr3InRhO6", "space_group": "R-3c", "property": "phonon spectrum", "method": {"name": "harmonic phonons by finite displacements in r²SCAN", "program": "The DFT code for the forces and phonopy 4.13 for the interpolation, with our own scripts for the force constants and sums", "known_error": "In our tests of r²SCAN on insulators without moments, the highest optical frequency at Γ, without any longitudinal shift, was typically 1.3% from the measured one (91 crystals) and the entropy at 298 K 1.2% (62), with nine in ten within about 6 and 4%, but one soft polar mode was 30% too low."}, "notes": ["The force constants are from frozen waves at 4 distinct wavevectors, on a superlattice that is at least 13 Å across.", "The LO–TO splitting is from Born charges and ε∞ found by perturbation theory with r²SCAN.", "The optical frequencies at Γ are without the shift of the longitudinal modes.", "The sums over the modes are given whether or not the crystal survives to each temperature, and leave out anharmonicity and thermal expansion.", "An instability between the calculated wavevectors could be missed, as could a weak one to a uniform strain.", "The Debye temperature is that of a Debye spectrum with the same mean frequency, and can lie far from the usual one, which rests on the sound waves.", "The dispersion's lines are in the reciprocal axes of the conventional cell, and run from Γ up to the wave that doubles the primitive cell. A point with * is interpolated, which is least sure for the lowest branches, and can make a real mode imaginary. At ζ = 0 the longitudinal modes have their shift for that direction.", "Wavevectors q are in the reciprocal axes of the conventional cell.", "The remaining notes are on the crystal's structure and ground state.", "The gap of an oxide of Zn, Cd, In or tetravalent Sn in r²SCAN is often half the real one."], "values": {"has_imaginary_modes": false, "highest_frequency_cm-1": 601, "optical_frequencies_at_gamma_cm-1": [103, 103, 115, 117, 117, 117, 120, 120, 124, 131, 147, 147, 156, 158, 158, 162, 162, 173, 175, 175, 186, 186, 195, 195, 204, 223, 229, 233, 259, 266, 271, 271, 289, 289, 290, 320, 320, 354, 354, 359, 359, 377, 377, 383, 383, 402, 402, 406, 436, 462, 472, 488, 488, 498, 516, 527, 527, 531, 531, 552, 552, 555, 578], "highest_longitudinal_frequency_at_gamma_cm-1": 601, "frequencies_at_zone_boundary_cm-1": {"q = (1/2, 0, 1/2)": [69, 69, 79, 79, 114, 114, 120, 120, 128, 128, 130, 130, 135, 135, 144, 144, 145, 145, 160, 160, 171, 171, 181, 181, 190, 190, 202, 202, 213, 213, 262, 262, 271, 271, 280, 280, 288, 288, 333, 333, 348, 348, 358, 358, 375, 375, 392, 392, 396, 396, 428, 428, 487, 487, 494, 494, 505, 505, 522, 522, 542, 542, 569, 569, 576, 576], "q = (0, 1/2, 1)": [80, 93, 95, 100, 103, 104, 110, 113, 118, 121, 129, 131, 134, 140, 145, 153, 156, 156, 159, 166, 175, 181, 181, 181, 192, 195, 197, 198, 203, 214, 225, 235, 264, 267, 276, 293, 296, 306, 309, 332, 338, 357, 367, 368, 368, 369, 381, 393, 402, 408, 443, 444, 467, 485, 486, 502, 505, 516, 523, 528, 551, 555, 555, 555, 582, 582], "q = (0, 0, 3/2)": [107, 107, 107, 107, 115, 115, 119, 119, 119, 119, 130, 130, 134, 134, 134, 134, 158, 158, 171, 171, 171, 171, 183, 183, 183, 183, 192, 192, 192, 192, 256, 256, 256, 256, 263, 263, 299, 299, 342, 342, 342, 342, 376, 376, 376, 376, 390, 390, 390, 390, 427, 427, 485, 485, 510, 510, 510, 510, 526, 526, 560, 560, 560, 560, 569, 569]}, "dispersion_cm-1": {"(ζ, 0, 0)": {"ζ = 0": [0, 0, 0, 103, 103, 115, 117, 117, 117, 120, 120, 124, 131, 147, 147, 156, 159, 159, 162, 162, 173, 175, 181, 186, 195, 195, 204, 223, 229, 233, 242, 259, 266, 271, 271, 289, 289, 290, 320, 323, 354, 359, 359, 360, 377, 383, 383, 391, 402, 406, 410, 436, 462, 472, 488, 498, 499, 516, 527, 531, 531, 552, 552, 555, 578, 601], "ζ = 3/4*": [79, 87, 90, 94, 110, 111, 114, 116, 117, 123, 128, 128, 132, 144, 146, 152, 152, 160, 161, 170, 171, 177, 177, 185, 189, 189, 193, 197, 208, 214, 233, 237, 248, 268, 281, 288, 302, 304, 312, 320, 352, 355, 366, 366, 371, 379, 385, 392, 399, 401, 437, 445, 463, 489, 493, 500, 503, 519, 520, 533, 547, 551, 556, 561, 579, 582], "ζ = 3/2": [80, 93, 95, 100, 103, 104, 110, 113, 118, 121, 129, 131, 134, 140, 145, 153, 156, 156, 159, 166, 175, 181, 181, 181, 192, 195, 197, 198, 203, 214, 225, 235, 264, 267, 276, 293, 296, 306, 309, 332, 338, 357, 367, 368, 368, 369, 381, 393, 402, 408, 443, 444, 467, 485, 486, 502, 505, 516, 523, 528, 551, 555, 555, 555, 582, 582]}, "(ζ, ζ, 0)": {"ζ = 0": [0, 0, 0, 103, 103, 115, 117, 117, 117, 120, 120, 124, 131, 147, 147, 156, 159, 159, 162, 162, 173, 175, 181, 186, 195, 195, 204, 223, 229, 233, 242, 259, 266, 271, 271, 289, 289, 290, 320, 323, 354, 359, 359, 360, 377, 383, 383, 391, 402, 406, 410, 436, 462, 472, 488, 498, 499, 516, 527, 531, 531, 552, 552, 555, 578, 601], "ζ = 1/3*": [60, 71, 99, 103, 103, 107, 114, 114, 119, 122, 129, 129, 135, 138, 138, 148, 156, 157, 163, 168, 174, 176, 178, 181, 189, 195, 201, 202, 217, 223, 234, 237, 264, 266, 277, 282, 296, 310, 317, 332, 339, 354, 357, 367, 374, 375, 381, 396, 400, 404, 433, 443, 465, 485, 491, 501, 504, 521, 522, 523, 538, 554, 556, 557, 580, 589], "ζ = 1/2": [80, 93, 95, 100, 103, 104, 110, 113, 118, 121, 129, 131, 134, 140, 145, 153, 156, 156, 159, 166, 175, 181, 181, 181, 192, 195, 197, 198, 203, 214, 225, 235, 264, 267, 276, 293, 296, 306, 309, 332, 338, 357, 367, 368, 368, 369, 381, 393, 402, 408, 443, 444, 467, 485, 486, 502, 505, 516, 523, 528, 551, 555, 555, 555, 582, 582]}, "(0, 0, ζ)": {"ζ = 0": [0, 0, 0, 103, 103, 115, 117, 117, 120, 120, 123, 124, 137, 147, 147, 156, 159, 159, 162, 162, 173, 175, 175, 186, 186, 195, 195, 204, 223, 229, 233, 261, 271, 271, 289, 289, 290, 307, 320, 320, 354, 354, 359, 359, 377, 377, 383, 383, 402, 402, 406, 456, 462, 488, 488, 498, 516, 527, 527, 531, 531, 552, 552, 555, 577, 578], "ζ = 3/4*": [67, 67, 102, 102, 103, 109, 109, 110, 119, 119, 123, 135, 139, 139, 146, 150, 158, 158, 167, 167, 174, 177, 177, 178, 178, 190, 192, 192, 206, 211, 246, 246, 260, 269, 277, 298, 298, 305, 315, 315, 347, 347, 369, 369, 378, 378, 389, 389, 400, 400, 431, 443, 473, 487, 493, 493, 502, 514, 514, 541, 541, 559, 563, 566, 566, 576], "ζ = 3/2": [107, 107, 107, 107, 115, 115, 119, 119, 119, 119, 130, 130, 134, 134, 134, 134, 158, 158, 171, 171, 171, 171, 183, 183, 183, 183, 192, 192, 192, 192, 256, 256, 256, 256, 263, 263, 299, 299, 342, 342, 342, 342, 376, 376, 376, 376, 390, 390, 390, 390, 427, 427, 485, 485, 510, 510, 510, 510, 526, 526, 560, 560, 560, 560, 569, 569]}}, "density_of_states": {"bin_width_cm-1": 40, "percent_of_modes": [0, 2, 11, 14, 14, 5, 7, 5, 7, 10, 3, 2, 9, 7, 5]}, "mean_frequency_cm-1": 291, "mean_frequency_by_element_cm-1": {"Sr": 145, "In": 170, "Rh": 260, "O": 390}, "debye_temperature_of_the_mean_frequency_K": 559, "widest_gap_cm-1": 0, "zero_point_energy_meV_per_atom": 54.2, "vibrational_free_energy_meV_per_atom": {"50 K": 54, "100 K": 52, "200 K": 41, "298 K": 22, "600 K": -77, "1000 K": -264}, "vibrational_entropy_J_per_K_mol_atoms": {"50 K": 1.4, "100 K": 5.9, "200 K": 15.3, "298 K": 22.9, "600 K": 38.6, "1000 K": 50.9}, "isochoric_heat_capacity_J_per_K_mol_atoms": {"50 K": 3.6, "100 K": 9.7, "200 K": 17.3, "298 K": 20.7, "600 K": 23.7, "1000 K": 24.5}, "isochoric_specific_heat_at_298_K_J_per_g_K": 0.395, "mean_on_site_force_constant_N_per_m": {"Sr": 120, "In": 247, "Rh": 536, "O": 158}, "rms_displacement_along_one_axis_at_298_K_Å": {"Sr": 0.075, "In": 0.066, "Rh": 0.055, "O": 0.08}, "rms_displacement_along_one_axis_at_0_K_Å": {"Sr": 0.038, "In": 0.033, "Rh": 0.029, "O": 0.056}, "rms_displacement_by_axis_at_298_K_Å": {"Sr": {"c": 0.078, "perpendicular to c": 0.073}, "In": {"c": 0.059, "perpendicular to c": 0.07}, "Rh": {"c": 0.052, "perpendicular to c": 0.057}, "O": {"c": 0.078, "perpendicular to c": 0.082}}}, "structure": {"cell": {"a": 9.631, "c": 11.425}, "sites": [["Sr", "18e", 0.3694, 0, 0.25], ["In", "6a", 0, 0, 0.25], ["Rh", "6b", 0, 0, 0], ["O", "36f", 0.0206, 0.1748, 0.385]], "relaxed_in": "r²SCAN", "starting_structure": "a calculated one from the Materials Project"}, "ground_state": {"method": "r²SCAN", "program": "dft", "energy_above_hull_meV_per_atom": 0, "magnetic_order": "none"}, "notes_on_the_results": {"notes": ["The zone's boundary is listed only where a wave doubles the cell. The softest mode there has 45% of its kinetic energy on Sr, 27% on In, 15% on O and 13% on Rh, and moves the atoms mostly perpendicular to c. In moves furthest.", "The spectrum has no gap wider than 6 cm⁻¹."]}, "run_times": {"this_property": ["r²SCAN single point (22 atoms, 128 k-points): 24 s on 4 vCPUs (AMD EPYC).", "r²SCAN single point, 56 runs: from 25 s (22 atoms, 128 k-points) to 1.8 min (44 atoms, 64 k-points) on 16 vCPUs (AMD EPYC), summing to 52 min.", "r²SCAN DFPT permittivity and Born charges with their ground state (22 atoms, 54 k-points, further k-points of its own for the field's response): 24 s on 16 vCPUs (AMD EPYC).", "phonopy, phonon spectrum and thermal properties from given force constants (22 atoms): 4 s on 4 vCPUs (AMD EPYC).", "phonopy, phonon density of states from given force constants (22 atoms): 2 s on 4 vCPUs (AMD EPYC).", "phonopy, phonon dispersion from given force constants (22 atoms): 2 s on 4 vCPUs (AMD EPYC).", "Together these used 14 vCPU-hours."]}}